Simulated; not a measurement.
{"formula": "W3MoSe2S6", "space_group": "P-6m2", "property": "spin–orbit splittings at the band edges", "method": {"name": "r²SCAN with spin–orbit coupling", "program": "dft", "known_error": "In our tests on 11 semiconductors with no atom heavier than tellurium, r²SCAN's split-off energies were typically 5% under the measured ones (in Carrier and Wei, arXiv:cond-mat/0403409), while its gaps are usually too narrow, and its spin splittings have had only one test against measurement (Sakano et al., arXiv:1205.3005)."}, "notes": ["The bands, and so the gap, were made self-consistent with spin–orbit coupling, with no atom moved.", "The remaining notes are on the crystal's structure and ground state.", "With spin–orbit coupling a gap in r²SCAN+rVV10 is usually too narrow, so it needn't be nearer the real one than the gap without."], "caution": "The crystal's structure or ground state is in some doubt; see the notes after the results.", "structure": {"cell": {"a": 3.202, "c": 25.292}, "sites": [["W", "1a", 0, 0, 0], ["W", "2h", "1/3", "2/3", 0.2546], ["Mo", "1b", 0, 0, 0.5], ["Se", "2h", "1/3", "2/3", 0.0673], ["S", "2g", 0, 0, 0.1932], ["S", "2g", 0, 0, 0.3159], ["S", "2h", "1/3", "2/3", 0.4389]], "relaxed_in": "r²SCAN+rVV10", "starting_structure": "a calculated one from the Alexandria database"}, "values": {"r²SCAN_gap_without_the_coupling_eV": 0.75, "r²SCAN_gap_with_the_coupling_eV": 0.55, "valence_top_at": "K", "conduction_bottom_at": "K", "valence_spin_splitting_meV": 420, "conduction_spin_splitting_meV": 3}, "ground_state": {"method": "r²SCAN+rVV10", "program": "dft", "energy_above_hull_meV_per_atom": 26, "magnetic_order": "none"}, "notes_on_the_results": {"notes": ["Without the coupling, neither edge is a threefold level that lies clear of the other bands, so no split-off energy is given.", "Spins at the valence edge: the band's two branches lie 418 meV apart, with their spins along [0 0 1]. The edge is a valley away from the k-points at which time reversal makes them meet, so it has no linear coefficient.", "Spins at the conduction edge: the band's two branches lie 3.0 meV apart. The edge is a valley away from the k-points at which time reversal makes them meet, so it has no linear coefficient.", "The remaining notes are on the crystal's structure and ground state.", "The crystal's relaxation began in space group P3m1 with 12 atoms in the primitive cell, and ended within 0.03 Å of the higher symmetry of space group P-6m2.", "At its size, the gap in r²SCAN+rVV10 is typically 20 to 40% too narrow, by our tests, and can be under half the real one."]}, "run_times": {"this_property": ["r²SCAN single point, 2 runs (12 atoms): 10 s (49 k-points) and 21 s (288 k-points) on 4 vCPUs (AMD EPYC).", "r²SCAN single point with band energies (12 atoms, 200 k-points, bands at 91 k-points): 12 s on 16 vCPUs (AMD EPYC).", "r²SCAN single point with band energies, 2 runs (12 atoms, 200 k-points): 22 s (bands at 25 k-points) and 23 s (bands at 21 k-points) on 4 vCPUs (AMD EPYC).", "r²SCAN+SOC single point with band energies (12 atoms, 162 k-points, with a search for the band edges over many further k-points): 31 s on 16 vCPUs (AMD EPYC).", "Together these used 17 vCPU-minutes."]}}